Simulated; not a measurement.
{"formula": "TlBr", "space_group": "Pm-3m", "property": "an insulator's onset of absorption, refractive index and limiting solar efficiency", "method": {"name": "an absorption spectrum, starting from the crystal as relaxed in r²SCAN+rVV10", "program": "dft", "settings": {"gap": "own", "wavelength": 589, "thickness": 500}, "run_in": "r²SCAN+rVV10", "by_quantity": ["optical gap: r²SCAN+rVV10 with independent particles and r²SCAN+rVV10's gap, where absorption reaches 1 per μm", "birefringence: r²SCAN+rVV10 with independent particles and r²SCAN+rVV10's gap, at 589 nm; in size", "birefringence: r²SCAN+rVV10 with independent particles and r²SCAN+rVV10's gap, at long wavelengths; in size", "electronic permittivity: r²SCAN+rVV10 with independent particles and r²SCAN+rVV10's gap", "refractive index: r²SCAN+rVV10 with independent particles and r²SCAN+rVV10's gap, at 589 nm", "refractive index: r²SCAN+rVV10 with independent particles and r²SCAN+rVV10's gap, at long wavelengths"], "in_general": "Direct transitions are summed as independent particles, usually on r²SCAN's bands, and all are moved by one shift, to the chosen method's least direct gap. Excitons, local fields, phonons and spin–orbit coupling are left out. Abbe numbers are typically a quarter too high, and absorption near the edge is often only half the measured. The DFT code gives the shifted dielectric function and the gap's transitions, from few k-points, since it interpolates by k·p theory. Our own scripts work out the absorption, indices, Kane energy and a film's limiting efficiency under NREL's ASTM G173 spectrum."}, "structure": {"cell": {"a": 3.946}, "sites": [["Tl", "1a", 0, 0, 0], ["Br", "1b", 0.5, 0.5, 0.5]], "relaxed_in": "r²SCAN+rVV10", "starting_structure": "a measured one from the Crystallography Open Database"}, "values": {"photon_energy_at_which_absorption_reaches_1_per_μm_in_eV": 2.21, "height_of_the_onset_of_absorption_above_the_band_gap_in_eV": 0.04, "Kane_energy_of_the_transition_across_the_least_direct_gap_in_eV": 3.01, "spread_of_the_onset_of_absorption_between_polarisations_in_eV": 0, "absorption_coefficient_at_589_nm_in_per_μm": 0, "limiting_solar_efficiency_of_a_film_500_nm_thick_in_%": 17.2, "refractive_index_at_589_nm": 2.69, "refractive_index_at_589_nm_if_that_lies_below_the_direct_gap": 2.69, "long-wave_refractive_index_by_independent_particles": 2.45, "electronic_permittivity_by_independent_particles": 6.0, "birefringence_at_589_nm": 0, "birefringence_at_589_nm_if_that_lies_below_the_direct_gap": 0, "long-wave_birefringence_by_independent_particles": 0, "Abbe_number": null}, "notes_on_the_results": {"notes": ["Optical spectrum by independent particles, in the DFT code with r²SCAN+rVV10, without excitons, local fields, phonons or spin–orbit coupling. The least direct gap is the same as in r²SCAN+rVV10, 2.18 eV. That is also its band gap.", "The transition across r²SCAN+rVV10's least direct gap, at X, is allowed: its Kane energy 2|p|²/m is 3.01 eV, as a mean over polarisations.", "Averaged over polarisations, absorption reaches 1 per μm (10⁴ cm⁻¹) at 2.21 eV, which is 0.04 eV above the band gap of 2.18 eV, and 10 per μm at 3.25 eV. At 589 nm (2.10 eV) there is none.", "Up to 9 eV, the mean ε₂ has a peak of 14 at 5.2 eV.", "With the ions held, the mean permittivity is 6.00 in the static limit, for a long-wave index of 2.45. At 589 nm the refractive index is 2.69. The index rises by 0.1655 from 656 to 486 nm, for an Abbe number of 10.2, which doesn't count, since the crystal absorbs at or near those wavelengths.", "Sunlight (AM1.5G) offers 11.1 mA/cm² above the band gap of 2.18 eV, of which a film 500 nm thick on a mirror, with no reflection at its front, absorbs 10.0. With only the radiative loss of a perfect absorber with that gap, the film's efficiency would be 17.2%.", "With Tl, spin–orbit coupling could lower the edge by anything from almost nothing to about 1.2 eV, depending on which states form it, and any change that the coupling has been found to make in this crystal's gap is a guide to how much."]}, "run_times": {"this_calculation": ["r²SCAN+rVV10 single point with independent-particle optics, 2 runs (2 atoms, 256 k-points): 2 s (1 k-point for the optics, 5 empty bands) and 4 s (12 empty bands) on 4 vCPUs (Intel Xeon)."]}}